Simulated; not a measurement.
{"formula": "BaPdSnSi2", "space_group": "I4mm", "property": "plasma frequency and Fermi velocity", "method": {"name": "r²SCAN", "program": "The DFT code and BoltzTraP2 26.3.1", "known_error": "In our tests on 28 metals, its plasma frequencies missed the measured ones by 13% in the median and were mostly too high, most of all in the magnets Fe and FeSn, at 1.7 and 2.6 times the measured."}, "notes": ["BoltzTraP2 interpolated the bands from 399 irreducible k-points. The sums over the Fermi surface are at 300 K, without spin–orbit coupling. The plasma frequency is Drude's, unscreened. All electrons are taken to have one mean free path λ, which isn't calculated. Correlations that make electrons heavier are left out."], "structure": {"cell": {"a": 4.613, "c": 10.588}, "sites": [["Ba", "2a", 0, 0, 0], ["Pd", "2a", 0, 0, 0.3427], ["Sn", "2a", 0, 0, 0.6084], ["Si", "4b", 0, 0.5, 0.2558]], "relaxed_in": "r²SCAN", "starting_structure": "a calculated one from the Open Quantum Materials Database"}, "values": {"plasma_frequency_eV": 5.05, "rms_fermi_velocity_1e5_m_per_s": 8.13, "resistivity_times_mean_free_path_1e-16_ohm_m2": 16.4, "lowest_plasma_frequency_eV": 3.86, "highest_plasma_frequency_eV": 5.55, "resistivity_times_mean_free_path_along_best_axis_1e-16_ohm_m2": 14.0, "resistivity_times_mean_free_path_along_worst_axis_1e-16_ohm_m2": 25.1}, "ground_state": {"method": "r²SCAN", "program": "dft", "energy_above_hull_meV_per_atom": 94, "magnetic_order": "none"}, "notes_on_the_results": {"notes": ["The plasma frequency is 5.55 eV in the ab plane and 3.86 along c, with a root mean square of 5.05. On their own k-mesh, these sums have 0.33 states per eV and atom at the Fermi level.", "The resistivity times λ is 14.0 × 10⁻¹⁶ Ω m² in the ab plane and 25.1 along c, with a harmonic mean of 16.4."]}, "run_times": {"this_property": ["r²SCAN single point with band energies, 4 runs (5 atoms, 400 k-points): from 18 s (bands at 66 k-points) to 29 s (bands at 320 k-points) on 4 vCPUs, summing to 1.7 min.", "r²SCAN single point with band energies (5 atoms, 400 k-points, bands at 399 k-points): 10 s on 16 vCPUs (Intel Xeon).", "BoltzTraP2, band interpolation and Boltzmann transport, 3 runs (5 atoms, 3 bands): from 8 s (399 irreducible k-points) to 10 s (66 irreducible k-points) on 4 vCPUs (AMD EPYC), summing to 27 s.", "Together these used 11 vCPU-minutes."]}}